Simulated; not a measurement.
{"formula": "Ba2TiS4", "space_group": "P2_1/m", "property": "point defect", "of": {"defect": "Nb on Ti's site"}, "method": {"name": "DD-RSH-CAM supercell at one k-point, with the atoms held where r²SCAN+rVV10 left them after a search in PBEsol, and corrected for its size", "program": "VASP 6.6.1, with our DFT code for the band gap and the permittivities, and pydefect 0.10.1 for the correction", "known_error": "Seventeen donors' levels were 0.19 eV from measured ones on average, but the six deeper than 0.1 eV were 0.4 off and the worst 1.7."}, "notes": ["Charges from +1 to −1 were calculated, in a supercell of 56 atoms whose images lie 11.5 Å apart. There, at one mean-value k-point, away from Γ, VASP relaxed ten defect structures with PBEsol, and then, with r²SCAN+rVV10, the best at each charge that the defect held. A relaxation stops, often at its first step in the second functional, once it is predicted to gain under 4 meV more in the first or 8 meV in the second, and that gain is counted. One that runs out of steps may have up to 50 meV left. The size correction (after Kumagai and Oba) uses a static permittivity of 9.8 to 15.8 by axis.", "Only the nearest neighbours are listed, so longer bonds may be left out.", "The remaining notes are on the crystal's structure and ground state.", "The gap in r²SCAN+rVV10 is typically 20 to 30% too narrow, by our tests."], "caution": "Some of these results are doubtful; see the notes after them.", "values": {"host_band_gap_eV": 4.01, "stable_charges": [1, 0], "further_charges_may_be_stable": true, "transition_levels": [{"charges": "+1/0", "above_valence_band_eV": 2.76, "below_conduction_band_eV": 1.25}]}, "structure": {"cell": {"a": 6.809, "b": 6.763, "c": 8.972, "beta": 109.54}, "sites": [["Ba", "2e", 0.2054, 0.25, 0.0388], ["Ba", "2e", 0.299, 0.25, 0.5794], ["Ti", "2e", 0.791, 0.25, 0.2116], ["S", "2e", 0.5777, 0.25, 0.3582], ["S", "2e", 0.63, 0.25, 0.9462], ["S", "4f", -0.0097, 0.0059, 0.7241]], "relaxed_in": "r²SCAN+rVV10", "starting_structure": "a calculated one from the Alexandria database"}, "ground_state": {"method": "r²SCAN+rVV10", "program": "our DFT code", "energy_above_hull_meV_per_atom": 0, "magnetic_order": "none"}, "notes_on_the_results": {"notes": ["VASP then ran DD-RSH-CAM on three of the defect's structures and on the perfect cell, with the atoms held. Those are the states that were stable in r²SCAN or might become so, with any other spin that lay lowest in PBEsol but that neither of the two could hold, and the hybrid hasn't tested any other charge. The valence-band top is the perfect cell's highest level, moved by r²SCAN's step from its k-point to the true top, and the gap of 4.0 eV is DD-RSH-CAM's by our DFT code. DD-RSH-CAM's share of exact exchange falls from 100% at short range to 20% at long range, which is the inverse of the crystal's electronic permittivity, and is half way between at 0.4 Å. Where a band edge is made of d levels whose shell isn't full, DD-RSH-CAM's gap can be far too wide: by 1 to 3 eV in the monoxides from MnO to NiO (Liu et al., 2020, J. Phys.: Condens. Matter 32, 015502). In our tests it is 0.7 eV too wide in TiO₂, whose shell is empty, and in LiCoO₂, whose cobalt has no moment, it is 6.5 eV where HSE06 gives 4.2.", "As the Fermi level rises through the gap, the defect's charge goes from +1 to 0. (+1/0) lies 2.76 eV above the valence-band top and 1.25 eV below the conduction-band bottom. No negative state was found to be stable in the gap (though the crossing (0/−1) lies only 0.13 eV inside the conduction band).", "Counting from the valence-band top, the study from r²SCAN+rVV10's energies, in HSE06's gap of 3.3 eV, has (+1/0) at 2.46 eV. That puts (+1/0) 0.84 eV below HSE06's conduction-band bottom.", "At a charge of +1, it has 4 S at 2.26 to 2.29 Å, where Ti had 4 S at 2.23 to 2.26 Å. At a charge of 0, with one unpaired electron and 93% of the atoms' spin on one Nb, it has 4 S at 2.31 to 2.34 Å, where Ti had 4 S at 2.23 to 2.26 Å.", "Where Nb has a partly filled d or f shell, its levels are less sure, since its structures and spins come from semilocal functionals, and a hybrid too can misplace such a shell. At a charge of −1 the extra electrons spread widely from each of the search's usual starting structures that settled in PBEsol, whose conduction band lies too low. So four distorted starting structures were relaxed again at a k-point where that band lies 0.10 eV higher. None gave a settled structure with those electrons localised in the gap. A DX centre isn't ruled out.", "Another form of this crystal is 3 meV per atom lower, so this one may be unstable to a distortion that this supercell can't hold."]}, "run_times": {"this_property": ["Our DFT code, r²SCAN DFPT permittivity and Born charges with their ground state (14 atoms, 40 k-points, further k-points of its own for the field's response): 24 s on 16 vCPUs (AMD EPYC).", "Our DFT code, RPA@r²SCAN dielectric matrix at one q-point with its ground state (14 atoms, 2 k-points, 1,624 empty bands, 150 eV screening cutoff): 98 s on 16 vCPUs (Intel Xeon).", "Our DFT code, DD-RSH-CAM single point (14 atoms, 24 k-points): 2.1 min on 16 vCPUs (Intel Xeon).", "Our DFT code, DD-RSH-CAM's screened stand-in single point with band energies (14 atoms, 24 k-points, bands at 3 k-points): 4.3 min on 16 vCPUs (Intel Xeon).", "Our DFT code, r²SCAN single point, 2 runs (14 atoms): 12 s (24 k-points) and 25 s (96 k-points) on 4 vCPUs (AMD EPYC).", "Our DFT code, r²SCAN single point with band energies, 3 runs (14 atoms, 24 k-points): from 9 s (bands at 50 k-points) to 17 s (bands at 86 k-points) on 16 vCPUs (AMD EPYC), summing to 36 s.", "Our DFT code, r²SCAN single point with band energies (14 atoms, 24 k-points, bands at 10 k-points): 15 s on 4 vCPUs (AMD EPYC).", "Our DFT code, HSE06 single point with band energies (14 atoms, 24 k-points, bands at 3 k-points): 2.7 min on 16 vCPUs (AMD EPYC).", "Our DFT code, r²SCAN single point with band energies (14 atoms, 72 k-points, bands at 4 k-points): 21 s on 4 vCPUs (Intel Xeon).", "Our DFT code, r²SCAN DFPT Γ-point phonons, permittivity and Born charges with their ground state (14 atoms, 40 k-points, further k-points of its own for the field's response): 42 s on 16 vCPUs (AMD EPYC).", "pydefect, finite-size charge corrections, 12 runs: 2 to 4 s each on 4 vCPUs, summing to 27 s.", "Its runs, timed or not, include those on the perfect crystal, and the semilocal search for the defect's structures."]}}